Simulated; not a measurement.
{"formula": "Fr2RbSbBr6", "space_group": "Fm-3m", "property": "electric field gradients and quadrupole couplings", "method": {"name": "r²SCAN+rVV10", "program": "dft", "known_error": "In our tests on 74 crystals, 83 quadrupole couplings of various elements lay typically 10% from the measured ones, and within 25% four times in five, though small ones can be far off."}, "notes": ["The gradients are for atoms at rest. Vzz is the tensor's principal value of largest size. A coupling is the size of eQVzz/h, for the isotope's tabulated quadrupole moment Q (Stone, IAEA, INDC(NDS)-0833, 2021).", "Spin–orbit coupling is left out, which can move the gradients at and beside Sb. In our tests it moved some heavy elements' by next to nothing, and Bi's in Bi₂Se₃ by over half.", "The remaining notes are on the crystal's structure and ground state.", "Nearly all the compounds of Fr from which the hull is built are copies of like elements' compounds, so a missing competing phase is likelier than usual.", "The gap of a halide in r²SCAN+rVV10 is typically 25 to 35% too narrow, by our tests.", "With spin–orbit coupling a gap in r²SCAN+rVV10 is usually too narrow, so it needn't be nearer the real one than the gap without."], "structure": {"cell": {"a": 11.899}, "sites": [["Fr", "8c", 0.25, 0.25, 0.25], ["Rb", "4a", 0, 0, 0], ["Sb", "4b", 0.5, 0.5, 0.5], ["Br", "24e", 0.2663, 0, 0]], "relaxed_in": "r²SCAN+rVV10", "starting_structure": "a guess, made by putting other elements into another crystal's structure, with its cell estimated from like compounds, by learned potentials and a fit to DFT's volumes"}, "values": {"sites": {"Fr": {"Vzz_1e21_V_per_m2": 0.0}, "Rb": {"Vzz_1e21_V_per_m2": 0.0}, "Sb": {"Vzz_1e21_V_per_m2": 0.0}, "Br": {"Vzz_1e21_V_per_m2": 20.6, "asymmetry": 0.0, "Vzz_axis": "along ⟨100⟩ (towards a neighbouring Sb)", "isotope": "79Br", "quadrupole_coupling_size_MHz": 154, "highest_NQR_line_MHz": 77.0}}}, "ground_state": {"method": "r²SCAN+rVV10", "program": "dft", "energy_above_hull_meV_per_atom": 55, "magnetic_order": "none"}, "notes_on_the_results": {"notes": ["Among the atoms of Br, Vzz lies along 3 different directions.", "By Löwdin's projections, Br's p orbital along the axis of Vzz holds 1.69 electrons, and the two across it 1.94 each on average. These counts move charge from anions to cations, so they compare only between sites with like neighbours, and to about 0.03 electron. In our tests such counts followed large changes of a gradient, but not always those of about 10%."]}, "run_times": {"this_property": ["r²SCAN+rVV10 single point with electric field gradients (10 atoms, 5×5×5 k-mesh): 29 s on 4 vCPUs (Intel Xeon).", "r²SCAN+rVV10 single point (10 atoms, 5×5×5 k-mesh): 29 s on 4 vCPUs (Intel Xeon).", "Together these used 3.9 vCPU-minutes."]}}